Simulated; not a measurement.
{"formula": "Ba2MgMo4O10(SeO3)4", "space_group": "P1", "property": "refractive index and optical absorption", "method": {"name": "r²SCAN+U by independent particles, moved to HSE06's gap, without excitons, local fields, phonons or spin–orbit coupling", "program": "dft", "known_error": "We have no test on magnets, and in our tests on 54 other crystals with direct gaps over 1.2 eV, it missed the refractive index measured below the gap by 3% on average."}, "notes": ["In a magnet one shift for all transitions is crude, and those within an ion's own shell, which colour many such crystals, are missing.", "The onsets share the error of HSE06's gap. In our one test on a magnet of a 4d or 5d metal HSE06's gap was about 2 eV wider than the measured one, and in 44 magnetic insulators of 3d metals it missed by 0.7 eV on average.", "The remaining notes are on the crystal's structure and ground state.", "The gap in r²SCAN+U may be too narrow, but a U on Mo or W can also open a gap in a crystal that is really a metal.", "r²SCAN+U can choose the wrong magnetic order, or give one to a crystal that really has none.", "A U can give moments to a compound with one d electron that really has none, as it does the metal SrVO₃, and VO₂, whose ions really pair."], "caution": "Some of these results are doubtful; see the notes after them.", "structure": {"cell": {"a": 7.584, "b": 8.06, "c": 9.095, "alpha": 115.76, "beta": 91.69, "gamma": 91.23}, "sites": [["Ba", "1a", 0, 0, 0], ["Ba", "1a", 0.4867, 0.5164, 0.0462], ["Mg", "1a", 0.9116, 0.0634, 0.3701], ["Mo", "1a", 0.4595, 0.1164, 0.2662], ["Mo", "1a", 0.4675, 0.8885, 0.8271], ["Mo", "1a", 0.9633, 0.4264, 0.8384], ["Mo", "1a", 0.9726, 0.6508, 0.2564], ["Se", "1a", 0.1254, 0.4026, 0.4725], ["Se", "1a", 0.1357, 0.0264, 0.6439], ["Se", "1a", 0.6091, 0.1462, 0.6259], ["Se", "1a", 0.6147, 0.5708, 0.4628], ["O", "1a", 0, 0.8939, 0.4749], ["O", "1a", 0.157, 0.1884, 0.3122], ["O", "1a", 0.1862, 0.4091, 0.8707], ["O", "1a", 0.187, 0.5922, 0.2245], ["O", "1a", 0.1917, 0.8844, 0.7296], ["O", "1a", 0.3845, 0.8947, 0.2123], ["O", "1a", 0.405, 0.0758, 0.0247], ["O", "1a", 0.4056, 0.6986, 0.8556], ["O", "1a", 0.4563, 0.2043, 0.5155], ["O", "1a", 0.4809, 0.1268, 0.7666], ["O", "1a", 0.4625, 0.4122, 0.3271], ["O", "1a", 0.4806, 0.7496, 0.5688], ["O", "1a", 0.6983, 0.3601, 0.7485], ["O", "1a", 0.6932, 0.8973, 0.8502], ["O", "1a", 0.6995, 0.6499, 0.3311], ["O", "1a", 0.7005, 0.1255, 0.2718], ["O", "1a", 0.8771, 0.4536, 0.0358], ["O", "1a", 0.9175, 0.822, 0.1805], ["O", "1a", 0.9548, 0.6368, 0.8349], ["O", "1a", 0.9649, 0.4761, 0.3882], ["O", "1a", 0.9619, 0.1289, 0.7637], ["O", "1a", 0.9925, 0.3019, 0.5702]], "relaxed_in": "r²SCAN+U (U = 2.7 eV on Mo)", "starting_structure": "a calculated one from the Materials Project"}, "values": {"refractive_index_at_long_wavelengths": 2.04, "electronic_permittivity": 4.16, "refractive_index_at_589_nm": 2.13, "refractive_index_at_589_nm_by_polarisation": {"at 42° from c": 2.11, "at 15° from b": 2.12, "at 10° from a": 2.16}, "birefringence_at_long_wavelengths": 0.062, "birefringence_at_589_nm": 0.046, "abbe_number": null, "onset_of_direct_absorption_at_1_per_μm_eV": 2.33, "onset_above_band_gap_eV": 0.11, "onset_of_direct_absorption_at_10_per_μm_eV": 4.33, "direct_absorption_at_589_nm_per_μm": 0, "efficiency_of_an_ideal_solar_cell_0.5_μm_thick_by_direct_absorption_percent": 10.7}, "ground_state": {"method": "r²SCAN+U", "program": "dft", "energy_above_hull_meV_per_atom": 77, "magnetic_order": "ferromagnetic", "kind_of_order_is_decided_in_this_method": false}, "notes_on_the_results": {"notes": ["Every transition is moved up by 0.30 eV, which makes the least direct gap 2.22 eV, as in HSE06. That is also its band gap.", "The transition across r²SCAN+U's least direct gap, at Γ, is forbidden or nearly so: its Kane energy 2|p|²/m is under 0.01 eV. The first transition at that point whose mean Kane energy is 1 eV or more lies 2.37 eV higher.", "Some polarisation reaches 1 per μm at 2.30 eV, and each has done so by 3.23 eV. But they don't all reach it at once until 3.85 eV.", "Up to 9 eV, the mean ε₂, smoothed by 0.1 eV, has peaks of 0.20 at 2.5 eV, 4.6 at 5.3 eV and 4.2 at 8.2 eV.", "The mean index rises by 0.0400 from 656 to 486 nm, for an Abbe number of 28.3, which doesn't count, since the crystal absorbs at or near those wavelengths.", "Sunlight (AM1.5G) offers 10.3 mA/cm² above the band gap of 2.22 eV, of which a film 500 nm thick on a mirror, with no reflection at its front, absorbs 6.1. With only the radiative loss of a perfect absorber with that gap, a film's efficiency would be 10.7%.", "HSE06 can hold up moments and open a false gap in a compound of a 4d or 5d metal that is really a metal, as many ruthenates and molybdates are.", "The remaining notes are on the crystal's structure and ground state.", "Another structure of this formula, one from the Materials Project in space group P1 too but with its atoms arranged differently, lies 8 meV per atom below the crystal.", "The magnetic order is undecided, since the lowest states are too close to rank with confidence."]}, "run_times": {"this_property": ["HSE06 single point with band energies, 2 runs (33 atoms, 18 k-points, bands at 7 k-points, spin-polarised): 1.8 to 2.0 min each on 32 vCPUs (AMD EPYC).", "PBEsol+U single point, 2 runs (33 atoms, 8 k-points, spin-polarised): 25 to 28 s each on 4 vCPUs (AMD EPYC).", "PBEsol+U search for the lowest filling of the orbitals (33 atoms, 8 k-points, spin-polarised, light settings): 4.0 min on 4 vCPUs (AMD EPYC).", "r²SCAN+U single point with independent-particle optics (33 atoms, 96 k-points, 48-point k-mesh for the optics, 276 bands, k·p interpolation between the k-points, spin-polarised): 4.2 min on 16 vCPUs (AMD EPYC).", "r²SCAN+U single point with independent-particle optics (33 atoms, 96 k-points, 1 k-point for the optics, 78 empty bands, spin-polarised): 3.9 min on 16 vCPUs (AMD EPYC).", "Together these used 4.5 vCPU-hours."]}}